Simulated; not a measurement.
{"step": "Sc(Me-amd)3* → Sc(Me-amd)2* + Me-amd*", "covered_by": "C2H5*, 7 in the cell, or 3.4 a nm²", "abbreviations": {"Me-amd": "N,N'-dimethylacetamidinate, C4H9N2"}, "face": "Al₃Sc(111)", "about": "Part of a network of reactions for the thermal atomic layer deposition of Al3Sc on itself. The slab was cut from the crystal at rev-vdW-DF2's lattice (a = 4.094 Å), and is 7.3 Å thick, with its lowest 50% of atoms held and Al and Sc outermost. In rev-vdW-DF2 it had the lowest surface energy of 9 endings of 5 low-index faces that aren't polar, each in its smallest cell, at chemical potentials midway between those of the film's equilibria with its two neighbouring solids. In rev-vdW-DF2's tests of this slab with Cl, CO and an adatom, a finer k-mesh than the energies' moved an energy of adsorption by up to 0.03 eV (2.3%), a wider cell (where the site was the same) by 0.04 eV (2.8%), and more held layers by 0.11 eV (7.6%), where the percentages are of those energies' mean size.", "method": "Plane-wave PAW DFT in our DFT code. rev-vdW-DF2 made the structures and vibrations, from starts that learned potentials proposed, and r²SCAN+rVV10, optB88-vdW and RPBE are single points on those structures. optB88-vdW is close kin to rev-vdW-DF2, so their agreement shows little. RPBE has no dispersion, so it binds large fragments too weakly, to the slab and to each other. A star marks what is adsorbed. Energies are electronic, with no zero-point energy unless they say so. PET-MAD ran with D3 dispersion. The slab is Al84Sc28, with its lowest 56 atoms held, in a cell of 2.03 nm² by 27.5 Å, with a dipole correction. Its k-mesh is 2×2 shifted for structures and 2×2 shifted for energies, which are extrapolated from a Gaussian smearing of 0.2 eV. Each energy had a search for lower electronic states. rev-vdW-DF2's also tested for a magnet, and the other methods have spin only where it found one. In a bond or a structure the slab's atoms are marked (s) and the layer's (l), and z is from the slab's highest atom under the layer alone. Atoms count as bonded within 1.22 times the sum of their covalent radii plus 0.1 Å, and hollows of different stacking aren't told apart. Wavenumbers are with the slab held still, so by the reduced mass the stretch of a bond to one of its atoms is too low, by up to about half where that atom is much the lighter. The layer is held still too, so the stretch of a heavy atom's bond to one of its light atoms can be several times too low. The layer's copies are spectators, and whatever the equation names is added to them. Every structure has that same count, which stay whole on the slab but are arranged anew, and its energy is taken against the layer alone, as its own search arranged it, which needn't be the lowest way. What is added can squeeze the spectators into the rest of a small cell, which can cost more than on a wide face at this coverage. Only a metal atom that is added, bare or in a complex, may bond to spectators, and not if one of its ligands is their like. Any other bond to one counts as another species, and so as another step. Whether such a layer would form, or last at a process's temperature, isn't tested here. Each reactant and product is at its lowest found, in a cell of its own with the whole layer. But Sc(Me-amd)3* was sought by landing the free molecule, so a lower form may lie behind a barrier. A path may pass through such a form, and the values still count from the given one.", "the_layer_alone_in_rev-vdW-DF2": {"copies_by_their_bonds": {"C to 1 Al and 1 Sc; H to 1 Sc": 4, "C to 1 Al and 1 Sc; C to 1 Sc": 3}}, "search": "The learned potential PET-MAD began 32 scans, tried tops in 64 further arrangements of the spectators, and refined the lowest. DFT tried 2 of its lowest paths, and a lower one may exist. Moves between sites, of the spectators too, are taken to be faster than the step.", "known_errors": ["Against 15 barriers of small molecules on Ru, Rh, Ir and NiAl, derived from measurements (three are those of functionals that match molecular beams, one of them RPBE), the mean absolute error was 0.41 eV (46% of the mean size) in rev-vdW-DF2, 0.50 (55%) in r²SCAN+rVV10, 0.35 (39%) in optB88-vdW and 0.16 (18%) in RPBE. On average rev-vdW-DF2 put the 7 from the gas 0.56 eV (77%) too low, the 5 splittings on the surface 0.29 eV (31%) too low and the 3 recombinations 0.28 eV (22%) too high. In rev-vdW-DF2, 29 differences between them of over 0.2 eV (0.87 on average) were 58% off, and 86% had the right sign. So rev-vdW-DF2 missed our pass mark (0.2 eV and 25%, with differences under 50% off and 85% right in sign). RPBE met it. Trends between faces are barely tested. No measured case had a halogen, a precursor or a large ligand, or was on Mo or a silicide.", "In all 26 whole reactions that were checked against tabulated enthalpies (of metal halides, carbonyls and RuO₄), all four methods put the way from the gaseous precursor to the film too far uphill, by a mean 1.6 to 1.9 eV a molecule (47% to 57% of the mean size). Their spread doesn't show this error, and how it's shared among the steps is unknown.", "That check is of clean faces. Among spectators only two values were checked, water's binding among O on Ru and CO's barrier to burning among O on Rh (with 0.44 of a layer, against the measured 0.5), and the mean absolute error was 0.18 eV (20% of the mean size) in rev-vdW-DF2, 0.33 (37%) in r²SCAN+rVV10, 0.18 (21%) in optB88-vdW and 0.27 (30%) in RPBE. These are too few for a pass.", "A lower arrangement may exist. A fragment that is no step's reactant has seldom had such a start.", "Of 161 random states and tops on covered faces, a search twice as long from another seed found one lower by over 0.1 eV for 29 (18%), by 1.12 eV at most, and only a higher one for 25. It found one for 1 of the 2 that had none.", "In 14 random cases with no spin in the narrower cells, VASP's r²SCAN+rVV10 gave the saddles' heights over their two ends within 0.008 eV of this program's on average (1.0% of their mean size), and 0.04 eV at worst."], "outcome": "The top is a saddle that was converged on DFT's forces, with a negative curvature along its mode. DFT relaxations from its two sides gave the structures before and after it. Those could stop at 0.05 eV/Å, so either may be a shelf and no true minimum.", "top_above_the_reactants_eV": {"covered": {"rev-vdW-DF2": 0.49, "r²SCAN+rVV10": 0.51, "optB88-vdW": 0.54, "RPBE": 0.59, "range": "0.10 eV, 19% of their mean size (0.05 eV without RPBE)"}, "clean": {"rev-vdW-DF2": 0.18, "r²SCAN+rVV10": 0.21, "optB88-vdW": 0.17, "RPBE": 0.14}}, "top_above_the_free_molecule_eV": {"covered": {"rev-vdW-DF2": -0.92, "r²SCAN+rVV10": -0.93, "optB88-vdW": -1.31, "RPBE": 3.18, "range": "4.49 eV, 283% of their mean size (0.39 eV without RPBE)", "signs": "differ, but only by RPBE's"}, "clean": {"rev-vdW-DF2": -2.43, "r²SCAN+rVV10": -2.52, "optB88-vdW": -2.61, "RPBE": 0.38}}, "rise_of_the_top_from_the_clean_face_eV": {"rev-vdW-DF2": 1.51, "r²SCAN+rVV10": 1.59, "optB88-vdW": 1.3, "RPBE": 2.8, "range": "1.50 eV, 83% of their mean size (0.29 eV without RPBE)", "signs": "agree"}, "entrance": "PET-MAD pressed the molecule through the layer onto the slab and lifted it off in several ways, and DFT relaxed only the highest point of the lowest one or two, with the height of its centre held and springs that keep its bonds from stretching far, which can raise it. A point whose layer then moved by over 0.8 Å is passed over, so the easiest way in may be lower. It lay 5.4 Å from the slab, and at 0.35 eV against the free molecule in rev-vdW-DF2. It was still 1.4 Å above the layer there, so that energy probably comes from bending the molecule or rearranging the layer, which weren't told apart. It may be a real cost of getting ready to bind, or may be the search's.", "rates": {"about": "By transition-state theory, at kT/h over the highest in free energy of the top and the two sides, with no tunnelling, diffusion or count of equivalent paths. Where two fragments meet, a constant is per site, and is to be multiplied by both coverages. The adsorbate's atoms vibrate harmonically on a rigid slab, with imaginary modes and those under 50 cm⁻¹ raised to that, which understates the entropy of what is loosely bound. They leave out the layer's own vibrations and the entropy of its arrangements. The products apart have no energy here, so no rise to them is counted.", "°C": [200, 300, 400], "forward": {"rev-vdW-DF2_zero_point_change_to_the_top_eV": 0.02, "rev-vdW-DF2_prefactor_over_the_top_at_300_°C_per_s": "2.0e+11", "log10_rate_constant_per_s": {"rev-vdW-DF2": [5.9, 6.8, 7.4], "r²SCAN+rVV10": [5.7, 6.7, 7.3], "optB88-vdW": [5.3, 6.3, 7.1], "RPBE": [4.8, 5.9, 6.7], "range": [1.1, 0.9, 0.7], "range_without_RPBE": [0.6, 0.5, 0.3]}}, "from_the_gas": {"about": "Of an ideal gas that is trapped at every collision, and then either leaves or takes this step, on 15 sites a nm². It assumes a free way to where the path begins, which may be a ready hole in the layer, so the real chance may be orders of magnitude lower.", "collisions_per_site_and_s_at_10_Pa": [4700.0, 4200.0, 3900.0], "log10_chance_per_collision_if_the_way_in_is_free": {"rev-vdW-DF2": [-3.3, -4.8, -5.9], "r²SCAN+rVV10": [-3.3, -4.8, -5.8], "optB88-vdW": [-0.1, -1.5, -3.0], "RPBE": [-47.1, -40.9, -36.6], "range": [47.0, 39.4, 33.6], "range_without_RPBE": [3.2, 3.3, 2.9]}}}, "in_rev-vdW-DF2": {"apart": {"Sc(Me-amd)3*": "Sc to 3 Al and 1 Sc; N to 1 Sc (×2); N to 1 Al"}, "along_the_path": {"before": {"eV_against_the_top_on_the_structures_mesh": 0.0, "parting_Sc1–N42_Å": 2.6, "bonded": "Sc to 3 Al and 1 Sc; N to 1 Sc (×2); N to 1 Al (×2)"}, "top": {"eV_against_the_top_on_the_structures_mesh": 0.0, "parting_Sc1–N42_Å": 2.67, "bonded": "Sc to 3 Al and 1 Sc; N to 1 Sc (×2); N to 1 Al (×2)"}, "after": {"eV_against_the_top_on_the_structures_mesh": -0.15, "parting_Sc1–N42_Å": 3.74, "bonded": "Sc to 3 Al and 1 Sc; N to 1 Sc (×2); N to 1 Al"}}, "at_the_top": {"bonds_to_the_slab_Å": {"Sc1–Al(s)": [2.83, 3.3, 3.31], "Sc1–Sc(s)": [3.68], "N21–Sc(s)": [2.42], "N27–Al(s)": [2.37], "N36–Al(s)": [2.02], "N42–Sc(s)": [2.32]}, "own_bonds_Å": {"Sc1–N6": 2.22, "C2–N6": 1.45, "Sc1–C7": 2.64, "N6–C7": 1.33, "C7–C8": 1.51, "Sc1–N12": 2.24, "C7–N12": 1.34, "N12–C13": 1.45, "Sc1–N21": 2.33, "C17–N21": 1.46, "Sc1–C22": 2.65, "N21–C22": 1.35, "C22–C23": 1.5, "Sc1–N27": 2.27, "C22–N27": 1.35, "N27–C28": 1.46, "C32–N36": 1.46, "N36–C37": 1.34, "C37–C38": 1.51, "Sc1–N42": 2.67, "C37–N42": 1.34, "N42–C43": 1.47}, "bader_charge_e": -0.68, "bader_charges_e": {"Sc1": 1.74, "C2": 0.36, "N6": -1.19, "C7": 0.98, "C8": 0.0, "N12": -1.19, "C13": 0.36, "C17": 0.31, "N21": -1.23, "C22": 0.92, "C23": 0.01, "N27": -1.28, "C28": 0.33, "C32": 0.32, "N36": -1.34, "C37": 0.96, "C38": 0.01, "N42": -1.22, "C43": 0.3}, "work_function_eV": {"the_layer_alone": 3.45, "with_it": 2.65}, "wavenumbers_cm-1": "45 55 57 64 75 84 87 97 104 106 109 121 130 141 153 158 167 176 183 190 198 209 218 225 232 242 254 265 269 273 280 281 292 300 304 313 339 342 352 355 375 426 500 523 535 542 549 551 554 562 591 774 785 793 929 947 949 988 995 1002 1021 1025 1049 1070 1076 1077 1085 1086 1090 1101 1106 1107 1127 1127 1133 1136 1142 1186 1333 1337 1339 1349 1353 1367 1368 1376 1392 1395 1396 1399 1409 1415 1419 1422 1424 1425 1430 1433 1437 1438 1439 1445 1446 1449 1452 1456 1458 1460 1463 1481 1521 2862 2877 2884 2888 2891 2902 2909 2916 2921 2935 2941 2947 2948 2960 2974 2978 2984 2990 2994 3011 3013 3018 3023 3026 3056 3060 3077", "to_the_nearest_spectators_Å": ["H46–H(l) 2.03", "H4–H(l) 2.04", "H35–H(l) 2.13"], "structure_Å": "Sc1 0.00 0.00 2.28; C2 -2.81 -1.17 3.98; H3 -3.52 -0.59 4.60; H4 -3.28 -1.31 2.99; H5 -2.70 -2.17 4.44; N6 -1.55 -0.49 3.78; C7 -0.73 -0.26 4.80; C8 -1.06 -0.60 6.24; H9 -0.38 -1.38 6.61; H10 -0.91 0.28 6.88; H11 -2.09 -0.95 6.35; N12 0.44 0.28 4.45; C13 1.42 0.58 5.48; H14 1.76 -0.33 6.02; H15 2.30 1.04 5.03; H16 1.03 1.28 6.24; C17 3.36 -0.41 2.82; H18 4.27 -0.89 2.42; H19 3.44 0.66 2.58; H20 3.35 -0.54 3.91; N21 2.14 -0.92 2.18; C22 1.61 -2.06 2.67; C23 2.33 -2.95 3.64; H24 2.08 -2.66 4.68; H25 2.02 -4.00 3.51; H26 3.41 -2.88 3.52; N27 0.32 -2.25 2.33; C28 -0.41 -3.32 2.99; H29 -1.45 -3.28 2.68; H30 -0.37 -3.21 4.09; H31 -0.02 -4.32 2.72; C32 2.28 3.40 2.97; H33 2.41 2.80 3.88; H34 2.31 4.47 3.24; H35 3.16 3.20 2.32; N36 1.08 3.04 2.21; C37 -0.08 2.90 2.88; C38 -0.22 3.38 4.31; H39 0.74 3.48 4.81; H40 -0.86 2.70 4.89; H41 -0.71 4.37 4.30; N42 -1.14 2.42 2.22; C43 -2.43 2.48 2.93; H44 -2.65 3.50 3.29; H45 -2.47 1.78 3.78; H46 -3.22 2.20 2.22; Sc(s) -1.60 2.36 -0.05; Al(s) -2.26 -0.47 -0.09; Al(s) 0.57 0.58 -0.43; Al(s) -0.08 -2.40 0.00; Sc(s) 2.63 -1.36 -0.15; Al(s) 1.18 3.27 0.21; H(l) -4.38 0.57 2.61; H(l) -3.85 -2.82 1.75; H(l) 4.18 4.97 1.73"}}, "notes": ["In RPBE the reactant lies above the free molecule at this structure, so barriers and rates from that state mean little there."], "doubts": ["Some of these results are doubtful; see the notes after them."], "notes_on_the_results": {"doubts": ["On a rigid slab the saddle has no imaginary mode, so its lowest one is left out of the rates."]}, "run_times": ["a search for a fragment's layers with the learned potential PET-MAD (287 atoms): 15,660 s on 16 vCPUs (Intel Xeon).", "anneals by molecular dynamics, and relaxations with a learned potential, and not DFT (161 atoms): 42 s on one shared H100.", "relaxations with a learned potential, and not DFT (161 atoms): 2 s on one shared H100.", "rev-vdW-DF2 relaxation of a slab in our DFT code, 4 runs (161 atoms): 114 to 384 s each on 16 vCPUs (AMD EPYC, Intel Xeon).", "rev-vdW-DF2 single point on a slab in our DFT code, with a search for lower electronic states, 4 runs (161 to 207 atoms): 58 to 1,213 s each on 16 vCPUs (AMD EPYC, Intel Xeon).", "a search for a fragment's poses with the learned potential PET-MAD (158 atoms): 4,463 s on 16 vCPUs (AMD EPYC).", "a search for a step's saddles with the learned potential PET-MAD, 2 runs (158 to 207 atoms): 4,762 to 4,808 s each on 16 vCPUs (AMD EPYC, Intel Xeon).", "a search for a fragment's poses among spectators with the learned potential PET-MAD (207 atoms): 5,028 s on 16 vCPUs (Intel Xeon).", "rev-vdW-DF2 search for a saddle and its ends in our DFT code, with the learned potential PET-MAD choosing the steps (207 atoms): 3,829 s on 16 vCPUs (Intel Xeon).", "r²SCAN+rVV10 single point on a slab in our DFT code, with a search for lower electronic states, 2 runs (161 to 207 atoms): 395 to 503 s each on 16 vCPUs (Intel Xeon).", "optB88-vdW single point on a slab in our DFT code, with a search for lower electronic states, 2 runs (161 to 207 atoms): 47 to 80 s each on 16 vCPUs (AMD EPYC, Intel Xeon).", "RPBE single point on a slab in our DFT code, with a search for lower electronic states, 2 runs (161 to 207 atoms): 29 to 38 s each on 16 vCPUs (AMD EPYC).", "rev-vdW-DF2 force constants of an adsorbate by finite differences in our DFT code, 8 runs (207 atoms): 933 to 4,220 s each on 16 vCPUs (AMD EPYC, Intel Xeon)."]}